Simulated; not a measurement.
{"subject": "A step of wet etching: the Si–F bond of Si(OH)₃–F, attacked in water by water, helped by H₃PO₄, with 3 further water molecules", "context": "The molecule can be a dissolved product of etching. The etchant is met in hot phosphoric acid. Clusters and etchants are crossed systematically, so this needn't be a workable etch, and one step's rate isn't a film's etch rate.", "cluster_smiles": "O[Si:1](O)(O)[F:2]", "etchant_smiles": "[OH2:3].OP(O)(O)=O", "numbered_atoms": "1 is the centre, 2 leaves it, and 3 or an atom like it attacks. Protons on N, O, S and halogens are free to move, so the names are of the starting forms.", "total_charge": 0, "method": {"search": "A learned potential (OrbMol-v2), with a correction for the solvent that we fitted to DFT, searched at random for the complexes, intermediates and saddles, with protons passing directly or by way of the other molecules. It kept only paths on which the named etchant breaks the named bond, though a water may bind the centre too, and which leave the cluster's other bonds whole. So an attack by another of the molecules, on another bond or on a capping group may be faster. Most of that search ran on a quicker network that we taught to copy the potential, which then refined the lowest. All structures are closed shells, so no path by way of radicals, or of the solid's own electrons and holes, was searched.", "structures_and_vibrations": "B3LYP-D4 in PySCF, in a C-PCM continuum of water with SMD's radii (but at least 2 Å for metals), then converged the lowest candidates, followed each saddle downhill to both its ends by relaxations in short steps, and gave the vibrations, by differences of its forces. Its basis is def2-SVP on H to F, and def2-TZVP on heavier atoms without the main groups' f functions, with diffuse functions on N, chalcogens and halogens. Every structure, vibration and energy here is from DFT or beyond. ", "energies": "Final energies are single points by PySCF, in the def2-TZVPD basis with density fitting, in SMD's continuum of water at 25 °C, with SMD18's radii for Br and I and at least 2 Å for each metal. Elements past Kr have def2's scalar-relativistic core potentials, and there is no other relativity, no spin–orbit coupling and no counterpoise correction. The second continuum is C-PCM, with 1.2 times the van der Waals radii (1.32 Å for H, and at least 2.4 Å for metals) and no surface tensions. The values in a vacuum are on the same structures. There most ions with two or more negative charges don't bind their last electrons, which only the basis holds in. CCSD(T) is a composite estimate of its basis limit in a vacuum, with ωB97M-V's solvation energy added: Hartree–Fock in quadruple zeta, MP2's correlation extrapolated from triple and quadruple zeta (both by PySCF), and Psi4's DLPNO-CCSD(T) less its local MP2 in triple zeta, with its normal cut-offs, but for a tight one on pairs and looser ones on triples. The bases are jun-cc-pV(n+d)Z for H, B to F and Al to Cl, cc-pwCVnZ for the d block, and aug-cc-pwCVnZ less its highest diffuse shell for the heavier p block, with core potentials from Cu on. The d block's outer cores and the heavier p block's d shells are correlated, and other cores are frozen. On 14 small reactions of ours, the local approximation was 0.014 eV (0.6% of their mean size) from canonical CCSD(T) on average, and at most 0.04 eV (3%), and bound every complex a little too weakly. ωB97M-V was repeated in def2-QZVPPD, as a check of the basis. Psi4 repeated ωB97M-V as a second code, with PCMSolver's IEF-PCM on the same spheres, in the median of five tilings. It began from PySCF's orbitals in a small basis, and took from PySCF SMD's surface tensions and any core potentials' integrals.", "charges_and_bond_orders": "Charges, Wiberg's bond orders (both in intrinsic atomic orbitals) and frontier levels are ωB97M-V's in SMD. Atoms are numbered by their lines in that point's own structure, and angles are in degrees.", "free_energies": "A free energy adds to each method's energy the zero-point and thermal terms of a rigid rotor and harmonic oscillator, with Grimme's free-rotor entropy for soft modes, at 1 mol/L. Each state is the lowest arrangement that was found for it, with no symmetry number or entropy of conformers, so values are for one bond. Changes of conformer and of hydrogen bonds, the moves of protons away from an intermediate's centre or within the reactants' and products' complexes, and a metal's uptake of water are all taken to be fast.", "barriers_and_rates": "The barrier is the largest rise in free energy along the path, from the separate reactants, their complex, or any intermediate that is reached before that rise's top. B3LYP-D4, with estimated thermal terms, judges which minima off the path are so reached. But where such a minimum seemed deep enough to raise the barrier, and its way in lay within about 30 kJ/mol of that top, ωB97M-V at 25 °C settles it for all methods. Every method's barrier is along the path that is lowest by ωB97M-V, which needn't be its own lowest. Rates are Eyring's, with no tunnelling or recrossing. The continuum is that of pure water at 25 °C at every temperature, which is a rough stand-in for a hot or concentrated bath, and its own entropy is counted in the energy. Bringing molecules together costs a gas's entropy here, so a barrier from the separate reactants probably grows too fast with temperature, by roughly 15 kJ/mol in 100 K, and these rates give no reliable activation energy."}, "known_errors": "These calculations missed their check against measurements, in every method. On 31 measured rates of molecules in water, ωB97M-V's barriers are 13 kJ/mol (17%) off on average, which is over a hundredfold in rate. It orders 49 of 53 clearly different pairs of molecules' rates rightly, but its differences are about as far off as the measured ones are large. Against 19 etch rates of Si, Ge and their compounds, each taken as one site's barrier, it's 27 kJ/mol (30%) off, and orders only 16 of 21 clear pairs rightly, so it doesn't predict selectivities. Its 22 activation energies are 30 kJ/mol (51%) too low on average. No molecule tested an oxidation, fluoride's attack on Si, or any bond of Si or Ge but Si–O, and nothing tested HfO₂, ZrO₂, a low-k film or any III–V compound but AlN. Water's own path also runs in such a bath, so a barrier above water's doesn't mean that this etchant slows the step. In our own tests, three new searches in place of the one, with an earlier and less thorough way of following them up, moved 102 barriers by 4 kJ/mol (6%) on average, 13 of them by over 10, and by at most 26. Converging and vibrating the structures again in a triple-zeta basis on every atom moved 21 smaller cases' barriers by 1.2 kJ/mol (1.4%) on average, and by at most 4. The forces leave out the grid's response. Adding it, on a finer grid, moved 34 structures' free energies by 0.3 kJ/mol on average (0.4% of a typical barrier), and by at most 3.", "separate_reactants": {"about": "The zero of every level is the cluster alone at 1 mol/L, and the etchant together with its waters at 1 mol/L, each in the continuum.", "cluster": {"centre": "Si2", "centre's_charge": 2.03, "centre's_neighbours": [{"atoms": "Si2–F5", "group": "F, which leaves", "length_ang": 1.612, "bond_order": 0.62, "charge": -0.59, "hydrogen_bonds_accepted": 0}, {"atoms": "Si2–O1", "group": "OH", "length_ang": 1.621, "bond_order": 0.77, "charge": -0.91, "hydrogen_bonds_accepted": 0, "angle_from_the_leaving_atom": 109}, {"atoms": "Si2–O3", "group": "OH", "length_ang": 1.624, "bond_order": 0.77, "charge": -0.92, "hydrogen_bonds_accepted": 0, "angle_from_the_leaving_atom": 107}, {"atoms": "Si2–O4", "group": "OH", "length_ang": 1.617, "bond_order": 0.77, "charge": -0.91, "hydrogen_bonds_accepted": 0, "angle_from_the_leaving_atom": 111}], "highest_filled_eV": -11.903, "lowest_empty_eV": 0.567}, "etchant_with_its_waters": {"molecules": "H₃PO₄ + 4 H₂O", "highest_filled_eV": -11.133}}, "mechanism": "associative: the centre takes a new group, and the bond breaks afterwards", "lowest_path_found": [{"point": "the reactants' complex", "molecules": "SiH₃O₃F + H₃PO₄ + 4 H₂O", "free_energy_at_25_C_kJ_per_mol": {"ωB97M-V": 13.8, "PBE0-D3(BJ)": 4.9, "r²SCAN-D4": 3.1, "LC-ωPBE-D3(BJ)": 14.8, "ωB97M-V in C-PCM": 9.7}, "energy_without_thermal_terms_by_ωB97M-V_kJ_per_mol": -56.1, "centre": "Si2", "centre's_charge": 2.0, "centre's_neighbours": [{"atoms": "Si2–F5", "group": "F, which leaves", "length_ang": 1.609, "bond_order": 0.62, "charge": -0.59, "hydrogen_bonds_accepted": 0}, {"atoms": "Si2–O1", "group": "OH", "length_ang": 1.625, "bond_order": 0.77, "charge": -0.92, "hydrogen_bonds_accepted": 1, "angle_from_the_leaving_atom": 110}, {"atoms": "Si2–O3", "group": "OH", "length_ang": 1.629, "bond_order": 0.76, "charge": -0.92, "hydrogen_bonds_accepted": 1, "angle_from_the_leaving_atom": 107}, {"atoms": "Si2–O4", "group": "OH", "length_ang": 1.618, "bond_order": 0.79, "charge": -0.93, "hydrogen_bonds_accepted": 0, "angle_from_the_leaving_atom": 104}]}, {"point": "saddle 1", "what": "Between the two ends of its descents, Si2–O12 forms.", "unstable_mode_per_cm": "140i", "that_mode_mostly_changes": ["Si2–O12"], "free_energy_at_25_C_kJ_per_mol": {"PBE0-D3(BJ)": 50.3, "r²SCAN-D4": 43.7, "LC-ωPBE-D3(BJ)": 56.0, "ωB97M-V in C-PCM": 59.9}, "energy_without_thermal_terms_by_ωB97M-V_kJ_per_mol": -19.9, "centre": "Si2", "centre's_charge": 1.96, "centre's_neighbours": [{"atoms": "Si2–F5", "group": "F, which leaves", "length_ang": 1.642, "bond_order": 0.57, "charge": -0.62, "hydrogen_bonds_accepted": 0}, {"atoms": "Si2–O1", "group": "OH", "length_ang": 1.66, "bond_order": 0.69, "charge": -0.87, "hydrogen_bonds_accepted": 1, "angle_from_the_leaving_atom": 99}, {"atoms": "Si2–O3", "group": "OH", "length_ang": 1.634, "bond_order": 0.75, "charge": -0.89, "hydrogen_bonds_accepted": 1, "angle_from_the_leaving_atom": 97}, {"atoms": "Si2–O4", "group": "OH", "length_ang": 1.637, "bond_order": 0.76, "charge": -0.91, "hydrogen_bonds_accepted": 0, "angle_from_the_leaving_atom": 96}, {"atoms": "Si2–O12", "group": "OH₂", "length_ang": 2.292, "bond_order": 0.21, "charge": -0.74, "hydrogen_bonds_accepted": 0, "angle_from_the_leaving_atom": 177}]}, {"point": "intermediate 1", "what": "an adduct", "molecules": "SiH₅O₄F + H₃PO₄ + 3 H₂O", "free_energy_at_25_C_kJ_per_mol": {"ωB97M-V": 39.5, "PBE0-D3(BJ)": 36.7, "r²SCAN-D4": 30.9, "LC-ωPBE-D3(BJ)": 39.6, "ωB97M-V in C-PCM": 37.1}, "energy_without_thermal_terms_by_ωB97M-V_kJ_per_mol": -33.1, "centre": "Si2", "centre's_charge": 1.94, "centre's_neighbours": [{"atoms": "Si2–F5", "group": "F, which leaves", "length_ang": 1.684, "bond_order": 0.53, "charge": -0.64, "hydrogen_bonds_accepted": 0}, {"atoms": "Si2–O1", "group": "OH", "length_ang": 1.683, "bond_order": 0.66, "charge": -0.86, "hydrogen_bonds_accepted": 1, "angle_from_the_leaving_atom": 93}, {"atoms": "Si2–O3", "group": "OH", "length_ang": 1.65, "bond_order": 0.72, "charge": -0.9, "hydrogen_bonds_accepted": 1, "angle_from_the_leaving_atom": 93}, {"atoms": "Si2–O4", "group": "OH", "length_ang": 1.657, "bond_order": 0.73, "charge": -0.92, "hydrogen_bonds_accepted": 0, "angle_from_the_leaving_atom": 95}, {"atoms": "Si2–O12", "group": "OH₂", "length_ang": 1.935, "bond_order": 0.36, "charge": -0.7, "hydrogen_bonds_accepted": 0, "angle_from_the_leaving_atom": 178}]}, {"point": "saddle 2", "what": "Between the two ends of its descents, H21 moves from O4 to O9.", "unstable_mode_per_cm": "556i", "that_mode_mostly_changes": ["O4–H21", "O9–H21"], "free_energy_at_25_C_kJ_per_mol": {"ωB97M-V": 55.2}, "energy_without_thermal_terms_by_ωB97M-V_kJ_per_mol": -18.5, "note": "By ωB97M-V, with the thermal terms, it lies under a neighbouring minimum, and so is no barrier from that side.", "centre": "Si2", "centre's_charge": 1.92, "centre's_neighbours": [{"atoms": "Si2–F5", "group": "F, which leaves", "length_ang": 1.705, "bond_order": 0.52, "charge": -0.64, "hydrogen_bonds_accepted": 0}, {"atoms": "Si2–O1", "group": "OH", "length_ang": 1.682, "bond_order": 0.68, "charge": -0.87, "hydrogen_bonds_accepted": 1, "angle_from_the_leaving_atom": 92}, {"atoms": "Si2–O3", "group": "OH", "length_ang": 1.673, "bond_order": 0.71, "charge": -0.88, "hydrogen_bonds_accepted": 1, "angle_from_the_leaving_atom": 92}, {"atoms": "Si2–O4", "group": "OH", "length_ang": 1.791, "bond_order": 0.49, "charge": -0.8, "hydrogen_bonds_accepted": 1, "angle_from_the_leaving_atom": 178}, {"atoms": "Si2–O12", "group": "OH", "length_ang": 1.703, "bond_order": 0.62, "charge": -0.84, "hydrogen_bonds_accepted": 2, "angle_from_the_leaving_atom": 91}], "other_changing_bonds": [{"atoms": "O4–H21", "length_ang": 1.246, "bond_order": 0.38}, {"atoms": "O9–H21", "length_ang": 1.168, "bond_order": 0.46}]}, {"point": "intermediate 2", "what": "an adduct", "molecules": "SiH₄O₄F⁻ + H₃PO₄ + H₃O⁺ + 2 H₂O", "free_energy_at_25_C_kJ_per_mol": {"ωB97M-V": 58.5, "PBE0-D3(BJ)": 52.6, "r²SCAN-D4": 46.7, "LC-ωPBE-D3(BJ)": 55.2, "ωB97M-V in C-PCM": 62.4}, "energy_without_thermal_terms_by_ωB97M-V_kJ_per_mol": -21.2, "centre": "Si2", "centre's_charge": 1.92, "centre's_neighbours": [{"atoms": "Si2–F5", "group": "F, which leaves", "length_ang": 1.716, "bond_order": 0.51, "charge": -0.65, "hydrogen_bonds_accepted": 0}, {"atoms": "Si2–O1", "group": "OH", "length_ang": 1.689, "bond_order": 0.67, "charge": -0.87, "hydrogen_bonds_accepted": 1, "angle_from_the_leaving_atom": 91}, {"atoms": "Si2–O3", "group": "OH", "length_ang": 1.679, "bond_order": 0.7, "charge": -0.88, "hydrogen_bonds_accepted": 1, "angle_from_the_leaving_atom": 91}, {"atoms": "Si2–O4", "group": "OH", "length_ang": 1.756, "bond_order": 0.54, "charge": -0.86, "hydrogen_bonds_accepted": 1, "angle_from_the_leaving_atom": 178}, {"atoms": "Si2–O12", "group": "OH", "length_ang": 1.711, "bond_order": 0.61, "charge": -0.83, "hydrogen_bonds_accepted": 2, "angle_from_the_leaving_atom": 90}]}, {"point": "saddle 3", "what": "Between the two ends of its descents, Si2–F5 breaks and H21 moves from O9 to F5.", "unstable_mode_per_cm": "205i", "that_mode_mostly_changes": ["Si2–F5", "F5–H21"], "free_energy_at_25_C_kJ_per_mol": {"ωB97M-V": 76.3, "PBE0-D3(BJ)": 71.9, "r²SCAN-D4": 65.6, "LC-ωPBE-D3(BJ)": 74.0, "ωB97M-V in C-PCM": 79.7}, "energy_without_thermal_terms_by_ωB97M-V_kJ_per_mol": 11.1, "centre": "Si2", "centre's_charge": 1.92, "centre's_neighbours": [{"atoms": "Si2–F5", "group": "F, which leaves", "length_ang": 2.194, "bond_order": 0.22, "charge": -0.65, "hydrogen_bonds_accepted": 1}, {"atoms": "Si2–O1", "group": "OH", "length_ang": 1.671, "bond_order": 0.68, "charge": -0.94, "hydrogen_bonds_accepted": 0, "angle_from_the_leaving_atom": 178}, {"atoms": "Si2–O3", "group": "OH", "length_ang": 1.665, "bond_order": 0.69, "charge": -0.88, "hydrogen_bonds_accepted": 1, "angle_from_the_leaving_atom": 80}, {"atoms": "Si2–O4", "group": "OH", "length_ang": 1.658, "bond_order": 0.69, "charge": -0.87, "hydrogen_bonds_accepted": 1, "angle_from_the_leaving_atom": 82}, {"atoms": "Si2–O13", "group": "OH", "length_ang": 1.646, "bond_order": 0.75, "charge": -0.92, "hydrogen_bonds_accepted": 0, "angle_from_the_leaving_atom": 81}], "other_changing_bonds": [{"atoms": "F5–H21", "length_ang": 1.338, "bond_order": 0.25}, {"atoms": "O9–H21", "length_ang": 1.067, "bond_order": 0.58}]}, {"point": "the products' complex", "molecules": "SiH₄O₄ + H₃PO₄ + HF + 3 H₂O", "free_energy_at_25_C_kJ_per_mol": {"ωB97M-V": 34.2, "PBE0-D3(BJ)": 21.4, "r²SCAN-D4": 20.1, "LC-ωPBE-D3(BJ)": 28.7, "ωB97M-V in C-PCM": 35.3}, "energy_without_thermal_terms_by_ωB97M-V_kJ_per_mol": -23.8, "centre": "Si2", "centre's_charge": 1.94, "centre's_neighbours": [{"atoms": "Si2–F5", "group": "FH, which leaves", "length_ang": 3.769, "bond_order": 0, "charge": -0.57, "hydrogen_bonds_accepted": 2}, {"atoms": "Si2–O1", "group": "OH", "length_ang": 1.637, "bond_order": 0.75, "charge": -0.92, "hydrogen_bonds_accepted": 0}, {"atoms": "Si2–O3", "group": "OH", "length_ang": 1.628, "bond_order": 0.77, "charge": -0.94, "hydrogen_bonds_accepted": 0}, {"atoms": "Si2–O4", "group": "OH", "length_ang": 1.632, "bond_order": 0.76, "charge": -0.94, "hydrogen_bonds_accepted": 0}, {"atoms": "Si2–O12", "group": "OH", "length_ang": 1.646, "bond_order": 0.72, "charge": -0.91, "hydrogen_bonds_accepted": 1}]}], "barrier": {"at_25_C_kJ_per_mol": {"ωB97M-V": 76.3, "PBE0-D3(BJ)": 71.9, "r²SCAN-D4": 65.6, "LC-ωPBE-D3(BJ)": 74.0, "ωB97M-V in C-PCM": 79.7}, "range_over_the_methods_kJ_per_mol": 14.1, "that_range_as_percent_of_ωB97M-V's_barrier": 18, "by_ωB97M-V_it_runs": "from the separate reactants to saddle 3", "its_parts_by_ωB97M-V_kJ_per_mol": {"energy_in_a_vacuum": -14.9, "the_continuum": 26.0, "zero_point_energy": 7.3, "thermal_enthalpy": -4.8, "minus_T_times_entropy": 62.7}, "the_same_rise_by_the_structures'_B3LYP-D4_kJ_per_mol": 65.4, "the_same_rise_in_repeats_kJ_per_mol": {"ωB97M-V/def2-QZVPPD": 80.9, "ωB97M-V by Psi4": 76.9}}, "rates": [{"celsius": 25, "barrier_by_ωB97M-V_kJ_per_mol": 76.3, "log10_of_the_rate_per_second_with_1_mol_per_L_of_etchant": {"ωB97M-V": -0.6, "PBE0-D3(BJ)": 0.2, "r²SCAN-D4": 1.3, "LC-ωPBE-D3(BJ)": -0.2, "ωB97M-V in C-PCM": -1.2}, "log10_of_the_dilute_rate_constant_from_the_separate_reactants_by_ωB97M-V_L_per_mol_s": -0.6}, {"celsius": 80, "barrier_by_ωB97M-V_kJ_per_mol": 88.3, "log10_of_the_rate_per_second_with_1_mol_per_L_of_etchant": {"ωB97M-V": -0.2, "PBE0-D3(BJ)": 0.5, "r²SCAN-D4": 1.4, "LC-ωPBE-D3(BJ)": 0.2, "ωB97M-V in C-PCM": -0.7}}, {"celsius": 160, "barrier_by_ωB97M-V_kJ_per_mol": 105.7, "log10_of_the_rate_per_second_with_1_mol_per_L_of_etchant": {"ωB97M-V": 0.2, "PBE0-D3(BJ)": 0.7, "r²SCAN-D4": 1.5, "LC-ωPBE-D3(BJ)": 0.5, "ωB97M-V in C-PCM": -0.2}}], "net_reaction": {"about": "That bond's reaction with the neutral reagent, between separate molecules in the continuum with no explicit water, each at 1 mol/L but for water, which is pure. Against eight measured equilibria, ωB97M-V's net reactions are 28 kJ/mol (109%) too favourable for the four in which HF replaces a borate's OH, and 6 (47%) off on average for the rest. Against the NBS tables (Wagman et al., J. Phys. Chem. Ref. Data 11, Suppl. 2, 1982), ωB97M-V in SMD hydrates a lone HF 14 kJ/mol (43%) too weakly, and a water 4 kJ/mol (16%) too strongly, which by itself makes the side with HF too high.", "smiles": "O + O[Si](O)(O)F >> F + O[Si](O)(O)O", "free_energy_at_25_C_kJ_per_mol": {"ωB97M-V": 34.2, "PBE0-D3(BJ)": 32.8, "r²SCAN-D4": 36.2, "LC-ωPBE-D3(BJ)": 33.0, "CCSD(T)": 35.1, "ωB97M-V in C-PCM": 31.8}, "energy_without_thermal_terms_by_ωB97M-V_kJ_per_mol": 40.0}, "other_saddles_or_held_points": {"about": "These are the structures' own B3LYP-D4 energies, with no thermal terms, above the reactants' complex. None is on the paths above.", "list": [{"between": ["the products' complex", "intermediate 1"], "is_a_saddle": true, "energy_kJ_per_mol": 86.3, "changing_bonds_ang": ["Si–F 2.21", "F–H 1.29", "O–H 1.09", "O–H 1.05", "O–H 1.02", "O–H 1.49"]}]}, "starts_in_the_search": 9089, "series": ["Si–F, with OH or F on the centre, in which what changes is the number of F groups on the centre", "Si–F, with OH or OSiH₃ on the centre, in which what changes is the number of OSiH₃ groups on the centre", "Si(OH)₃–F with each etchant"], "structures_ang": {"the separate cluster": ["O -1.087 -1.129 0.441", "Si -0.142 0.113 -0.001", "O 1.451 -0.195 -0.054", "O -0.678 0.520 -1.471", "F -0.366 1.325 1.038", "H -0.945 -1.585 1.284", "H 1.980 -0.239 0.757", "H -0.212 1.190 -1.994"], "the reactants' complex": ["O 1.890 -0.565 -1.500", "Si 0.706 -1.669 -1.639", "O -0.066 -1.912 -0.226", "O -0.309 -1.274 -2.836", "F 1.330 -3.079 -2.099", "O 3.159 -0.544 0.811", "O -1.603 0.737 2.113", "P -0.041 0.838 2.213", "O 0.636 -0.454 1.881", "O 0.227 1.341 3.689", "O 0.469 2.063 1.410", "O 0.584 1.938 -1.098", "O -1.776 0.867 -2.046", "O -2.510 -0.662 0.121", "H -0.305 1.695 -1.451", "H 0.227 -1.402 0.582", "H -0.890 -0.484 -2.687", "H 3.662 0.269 0.970", "H 2.335 -0.452 1.347", "H -1.980 0.175 1.355", "H -2.251 0.432 -1.300", "H -0.042 0.721 4.390", "H 1.153 1.170 -1.322", "H 0.509 1.985 0.364", "H 2.453 -0.555 -0.667", "H -2.449 1.308 -2.586", "H -1.791 -1.314 -0.048", "H -3.324 -1.171 0.259"], "saddle 1": ["O 1.824 -1.391 -0.463", "Si 2.412 0.109 -0.067", "O 1.414 1.100 0.766", "O 3.609 0.742 -0.987", "F 3.361 -0.323 1.201", "O 0.304 0.224 3.136", "O -2.354 -1.375 0.383", "P -1.789 -1.392 -1.019", "O -2.800 -2.181 -1.979", "O -0.555 -2.379 -1.147", "O -1.433 -0.042 -1.593", "O 1.142 0.621 -1.906", "O -1.058 2.020 0.046", "O -1.968 0.523 1.960", "H 2.214 -2.120 0.047", "H 0.603 1.501 0.373", "H 3.397 0.993 -1.897", "H 0.840 0.513 2.359", "H 0.562 -0.697 3.299", "H -2.136 -0.303 1.327", "H -3.727 -1.905 -1.882", "H 0.326 -1.973 -0.910", "H 1.091 1.572 -2.095", "H 0.193 0.326 -1.844", "H -1.301 1.355 -0.654", "H -1.351 2.891 -0.262", "H -1.115 0.335 2.495", "H -1.703 1.256 1.314"], "intermediate 1": ["O 1.762 -1.282 -0.408", "Si 2.245 0.315 -0.186", "O 1.296 1.248 0.790", "O 3.423 0.954 -1.160", "F 3.297 -0.072 1.070", "O 0.302 0.019 3.058", "O -2.612 -1.316 0.295", "P -1.815 -1.334 -1.026", "O -2.826 -2.094 -1.977", "O -0.585 -2.303 -0.912", "O -1.401 0.016 -1.531", "O 1.084 0.744 -1.674", "O -1.203 2.188 0.127", "O -2.162 0.427 1.997", "H 2.197 -1.908 0.193", "H 0.475 1.676 0.450", "H 4.314 0.918 -0.783", "H 0.754 0.443 2.291", "H 0.583 -0.909 3.032", "H -2.395 -0.564 1.031", "H -2.489 -2.287 -2.869", "H 0.316 -1.877 -0.727", "H 1.447 0.541 -2.552", "H 0.124 0.428 -1.661", "H -1.429 1.541 -0.579", "H -1.460 3.062 -0.204", "H -1.310 0.209 2.462", "H -1.934 1.217 1.452"], "saddle 2": ["O -2.608 -0.643 0.365", "Si -1.285 -0.075 1.235", "O -1.285 1.351 2.110", "O -0.765 0.876 -0.190", "F -1.718 -0.991 2.607", "O 2.414 0.772 -1.865", "O 0.337 -2.426 -1.294", "P -0.506 -1.660 -2.409", "O -0.148 -0.155 -2.282", "O -2.035 -1.812 -2.005", "O -0.264 -2.268 -3.733", "O 0.155 -0.964 1.046", "O 2.284 0.549 0.664", "O 1.193 2.621 1.721", "H -3.187 -1.240 0.863", "H -1.553 1.260 3.037", "H -1.294 1.669 -0.363", "H 1.554 0.388 -2.159", "H 2.377 0.662 -0.364", "H 0.354 -1.958 -0.420", "H -0.456 0.362 -1.281", "H -2.303 -1.374 -1.147", "H 0.292 -1.634 1.735", "H 3.101 0.208 -2.253", "H 1.937 1.429 1.070", "H 1.531 -0.106 0.806", "H 1.584 2.882 2.570", "H 0.294 2.277 1.937"], "intermediate 2": ["O -2.618 -0.660 0.382", "Si -1.283 -0.064 1.227", "O -1.291 1.344 2.141", "O -0.788 0.869 -0.176", "F -1.700 -1.000 2.604", "O 2.471 0.769 -1.870", "O 0.305 -2.394 -1.271", "P -0.536 -1.673 -2.405", "O -0.132 -0.154 -2.356", "O -2.057 -1.754 -1.985", "O -0.306 -2.303 -3.716", "O 0.161 -0.963 1.042", "O 2.274 0.558 0.664", "O 1.172 2.619 1.728", "H -3.174 -1.270 0.891", "H -1.547 1.224 3.068", "H -1.330 1.653 -0.342", "H 1.634 0.380 -2.205", "H 2.385 0.669 -0.359", "H 0.320 -1.914 -0.399", "H -0.409 0.323 -1.456", "H -2.310 -1.333 -1.106", "H 0.297 -1.625 1.738", "H 3.181 0.214 -2.232", "H 1.921 1.437 1.068", "H 1.519 -0.100 0.798", "H 1.566 2.879 2.576", "H 0.275 2.270 1.948"], "saddle 3": ["O -1.523 -0.605 -2.469", "Si -0.010 -0.946 -1.844", "O 0.720 0.524 -2.121", "O -0.489 -1.293 -0.294", "F 1.964 -1.351 -0.978", "O -2.748 -0.193 0.744", "O 2.504 -0.519 3.459", "P 1.637 -0.170 2.182", "O 2.594 -0.077 0.962", "O 0.707 -1.414 1.963", "O 0.908 1.097 2.483", "O -0.415 2.723 -1.005", "O 0.446 -2.212 -2.793", "O -1.185 1.880 1.258", "H -1.553 -0.302 -3.387", "H 1.663 0.546 -1.895", "H -1.390 -0.975 -0.041", "H -3.104 -0.659 1.519", "H -3.517 0.015 0.188", "H 3.086 -1.293 3.369", "H 2.340 -0.654 0.101", "H 0.240 -1.423 1.053", "H -0.018 1.949 -1.480", "H -1.151 3.025 -1.560", "H -0.890 2.232 0.325", "H 1.332 -2.547 -2.590", "H -1.803 1.101 1.105", "H -0.347 1.541 1.748"], "the products' complex": ["O 1.116 2.341 2.946", "Si 0.791 1.677 1.486", "O 1.661 0.301 1.494", "O 1.215 2.763 0.345", "F 0.734 2.123 -2.256", "O 2.047 0.177 -2.446", "O -0.687 -2.673 0.742", "P -0.148 -2.183 -0.646", "O 0.199 -3.523 -1.406", "O 1.097 -1.362 -0.546", "O -1.299 -1.503 -1.432", "O -0.808 1.359 1.258", "O -1.796 -0.928 2.353", "O -1.585 0.973 -1.339", "H 0.762 3.221 3.142", "H 1.478 -0.352 0.773", "H 1.028 2.574 -0.601", "H 1.350 1.218 -2.380", "H 1.928 -0.251 -3.309", "H -1.121 -1.989 1.345", "H -0.530 -4.161 -1.506", "H -1.405 1.187 -0.391", "H 1.694 -0.464 -1.757", "H -1.190 0.568 1.712", "H -2.766 -0.978 2.361", "H -1.522 -1.077 3.274", "H -0.848 1.409 -1.819", "H -1.394 -0.447 -1.399"]}, "run_times": ["search by a learned potential (OrbMol-v2) plus a model of solvation (28 atoms): 875 s on 32 vCPUs (AMD EPYC).", "convergence of saddles, with the descents to their ends, by B3LYP-D4 in C-PCM water, in PySCF, 4 runs (28 atoms): 544 to 749 s each on 16 vCPUs (AMD EPYC).", "relaxation of the lowest candidates by B3LYP-D4 in C-PCM water, in PySCF, 6 runs (28 atoms): 200 to 497 s each on 16 vCPUs (AMD EPYC, Intel Xeon).", "vibrations by B3LYP-D4 in C-PCM water, in PySCF, 9 runs (28 atoms): 582 to 1,014 s each on 32 vCPUs (AMD EPYC, Intel Xeon).", "def2-TZVPD single points in PySCF, in four functionals in SMD water, and in ωB97M-V also in C-PCM and a vacuum, 10 runs (28 atoms): 575 to 1,051 s each on 8 vCPUs (AMD EPYC).", "search by a learned potential (OrbMol-v2) plus a model of solvation, 4 runs (2 to 9 atoms): 10 to 208 s each on 4 vCPUs (AMD EPYC).", "relaxation of the lowest candidates by B3LYP-D4 in C-PCM water, in PySCF, 4 runs (2 to 9 atoms): 12 to 61 s each on 4 vCPUs (AMD EPYC).", "vibrations by B3LYP-D4 in C-PCM water, in PySCF, 4 runs (2 to 9 atoms): 7 to 67 s each on 4 vCPUs (AMD EPYC).", "search by a learned potential (OrbMol-v2) plus a model of solvation, 2 runs (20 atoms): 369 to 636 s each on 16 vCPUs (AMD EPYC, Intel Xeon).", "relaxation of the lowest candidates by B3LYP-D4 in C-PCM water, in PySCF, 2 runs (20 atoms): 146 to 182 s each on 8 vCPUs (AMD EPYC).", "vibrations by B3LYP-D4 in C-PCM water, in PySCF, 2 runs (20 atoms): 343 to 352 s each on 16 vCPUs (AMD EPYC, Intel Xeon).", "def2-TZVPD single points in PySCF, in four functionals in SMD water, and in ωB97M-V also in C-PCM and a vacuum, 6 runs (2 to 20 atoms): 11 to 464 s each on 4 vCPUs (AMD EPYC, Intel Xeon).", "ωB97M-V/def2-QZVPPD single point in SMD water, in PySCF, 7 runs (28 atoms): 297 to 393 s each on 16 vCPUs (AMD EPYC, Intel Xeon).", "ωB97M-V/def2-QZVPPD single point in SMD water, in PySCF (8 atoms): 36 s on 4 vCPUs (AMD EPYC).", "ωB97M-V/def2-QZVPPD single point in SMD water, in PySCF (20 atoms): 187 s on 8 vCPUs (AMD EPYC)."]}